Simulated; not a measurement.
{"formula": "RaMgGe", "space_group": "P4/nmm", "property": "band gap", "method": {"name": "HSE06, without phonons or spin–orbit coupling, but for the values that name the coupling", "program": "dft", "known_error": "In our tests HSE06 closed several narrow gaps, of up to 0.3 eV, and an optical one of 0.75 eV. A zero can also be false where the real crystal has a lower symmetry."}, "notes": ["The remaining notes are on the crystal's structure and ground state.", "Nearly all the compounds of Ra from which the hull is built are copies of like elements' compounds, so a missing competing phase is likelier than usual."], "structure": {"origin_choice": 2, "cell": {"a": 4.734, "c": 8.166}, "sites": [["Ra", "2c", 0.25, 0.25, 0.3374], ["Mg", "2a", 0.75, 0.25, 0], ["Ge", "2c", 0.25, 0.25, 0.8036]], "relaxed_in": "r²SCAN", "starting_structure": "a guess, made by putting other elements into another crystal's structure, with its cell estimated from like compounds, by learned potentials and a fit to DFT's volumes"}, "values": {"band_gap_eV": 0.0, "band_gap_with_spin_orbit_eV": 0.0}, "ground_state": {"method": "r²SCAN", "program": "dft", "energy_above_hull_meV_per_atom": 0, "band_gap_eV": 0.0, "band_gap_with_spin_orbit_eV": 0.0, "magnetic_order": "none"}, "notes_on_the_results": {"notes": ["The valence and conduction bands overlap, by at least 0.33 eV.", "When HSE06 is made self-consistent with spin–orbit coupling, any gap is still under 0.05 eV."]}, "run_times": {"this_property": ["HSE06 single point with band energies (6 atoms, 108 k-points, bands at 5 k-points): 12 s on 16 vCPUs (AMD EPYC).", "HSE06+SOC single point with band energies (6 atoms, 108 k-points, bands at 2 k-points): 1.9 h on 32 vCPUs (Intel Xeon).", "Together these used 60 vCPU-hours."]}}